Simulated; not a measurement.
{"formula": "CrVSe4", "space_group": "P2/m", "property": "orbital make-up of the electronic states", "method": {"name": "r²SCAN+rVV10, with Löwdin's projections of the states", "program": "our DFT code", "known_error": "In our tests on 61 crystals, our DFT code and VASP agreed within 0.05 eV on a centre and 1 point on a share nine times in ten, but another choice of orbitals often changes a share by 10 to 60% of itself, and typically moves a centre by 0.1 eV, or by 0.3 for an early metal's d and 0.7 for a metal's p."}, "notes": ["Our DFT code projects the states on free atoms' orbitals, made orthogonal by Löwdin's method, and our own script averages over energy, so counts and shares are approximate.", "A shell's centre is the mean energy of the middle 80% of its filled states, over all its element's atoms, and its marks are the means around their 10% and 90% points. Its count includes its share of the bonds, so a formally empty shell has one too.", "Energies are from the Fermi level, and states are counted down to −17 eV. A shell may have gaps between its marks, so its centre is a mean and needn't be a level. Weight in a distant band can pull a mark far out, and the centre too.", "Densities of states are of both spins, and are converged to about 5%, except beside narrow peaks and in dips. Those at the Fermi level are averaged over about 0.1 eV, so beside a steep edge they take in its tail.", "The rest of the states lies in shells that aren't named, such as most elements' outer s, or in no orbital, as between the atoms. Most metals' empty p shells aren't projected on, so their neighbours' counts and shares take in part of that weight.", "These states are calculated without spin–orbit coupling, which would split Se 4p.", "The remaining notes are on the crystal's structure and ground state.", "r²SCAN+rVV10 can give a metal moments that are too large, or that the real one lacks, and can choose the wrong order."], "caution": "The crystal's structure or ground state is in some doubt; see the notes after the results.", "structure": {"cell": {"a": 5.874, "b": 3.364, "c": 6.626, "beta": 106.9}, "sites": [["Cr", "1a", 0, 0, 0], ["V", "1e", 0.5, 0.5, 0], ["Se", "2m", 0.2515, 0, 0.7567], ["Se", "2n", 0.2486, 0.5, 0.2435]], "relaxed_in": "r²SCAN+rVV10", "starting_structure": "a calculated one from the Alexandria database"}, "values": {"filled_shells": {"Cr 3d": {"electrons_per_atom": 4.9, "centre_eV": -2.16, "lower_mark_eV": -5.2, "upper_mark_eV": -0.6}, "V 3d": {"electrons_per_atom": 3.7, "centre_eV": -2.34, "lower_mark_eV": -5.6, "upper_mark_eV": -0.4}, "Se 4p": {"electrons_per_atom": 4.4, "centre_eV": -2.91, "lower_mark_eV": -4.9, "upper_mark_eV": -0.9}}, "states_at_the_fermi_level_per_eV_per_atom": 0.16, "mean_states_per_eV_per_atom_in_ranges_from_the_fermi_level": {"−1.5 to 0 eV": 0.7, "−0.3 to 0 eV": 0.39, "0 to 0.3 eV": 0.29, "0 to 1.5 eV": 0.44}, "shares_at_the_fermi_level_percent": {"Se 4p": 45, "V 3d": 37, "Cr 3d": 16, "the rest": 2}, "states_at_the_fermi_level_per_eV_per_atom_of_its_element": {"Cr 3d": 0.15, "V 3d": 0.36, "Se 4p": 0.11}}, "ground_state": {"method": "r²SCAN+rVV10", "program": "our DFT code", "energy_above_hull_meV_per_atom": 46, "magnetic_order": "antiferromagnetic"}, "notes_on_the_results": {"notes": ["Within 1.5 eV of the Fermi level the density of states, per eV and atom and averaged over about 0.1 eV, is highest (0.97) at −1.25 eV. Within 1.5 eV of the Fermi level it is lowest (0.14) at +0.05 eV.", "The remaining notes are on the crystal's structure and ground state.", "In its magnetic order, a distortion strains the crystal by up to 0.6%, which is averaged out in the structure that is given.", "The ground state's bands, in r²SCAN+rVV10, touch or overlap only slightly, and that functional can close a real gap."]}, "run_times": {"this_property": ["Our DFT code, r²SCAN+rVV10 single point with density of states (12 atoms, 252 k-points, 1,584-point k-mesh for the density of states, spin-polarised): 2.8 min on 16 vCPUs (Intel Xeon)."]}}